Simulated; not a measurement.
{"formula": "Ba2MgSi2O7", "space_group": "P-42_1m", "property": "point defect", "of": {"defect": "Ba vacancy"}, "method": {"name": "r²SCAN supercell at one k-point, searched from several starting structures in PBEsol, corrected for its size, and set against HSE06's band edges", "program": "VASP 6.6.1, with our DFT code for the band edges and the permittivity, and pydefect 0.10.1 for the correction", "known_error": "This sort of defect wasn't checked systematically, but donors' levels deeper than 0.1 eV were 0.4 eV from measured ones on average, and anion vacancies' 0.6 eV, and localised holes were up to 0.8 eV too deep; formation energies were 0.5 eV off for Schottky and Frenkel pairs, nearly all in halides, and a like calculation of neutral oxygen vacancies was 0.8 eV off."}, "notes": ["Charges from +2 to −2 were calculated, in a supercell of 48 atoms whose images lie 9.8 Å apart. There, at one mean-value k-point, away from Γ, VASP relaxed 42 defect structures with PBEsol, and then, with r²SCAN, the best at each charge that the defect held. A relaxation stops, often at its first step in the second functional, once it is predicted to gain under 4 meV more in the first or 8 meV in the second, and that gain is counted. One that runs out of steps may have up to 50 meV left. The size correction (after Kumagai and Oba) uses a static permittivity of 7.4 to 8.0 by axis.", "The remaining notes are on the crystal's structure and ground state.", "The gap in r²SCAN is typically 20 to 30% too narrow, by our tests."], "caution": "Some of these results are doubtful; see the notes after them.", "structure": {"cell": {"a": 8.214, "c": 5.424}, "sites": [["Ba", "4e", 0.1648, 0.6648, 0.4899], ["Mg", "2a", 0, 0, 0], ["Si", "4e", 0.3629, 0.8629, 0.0448], ["O", "2c", 0, 0.5, 0.8616], ["O", "4e", 0.3593, 0.8593, 0.7487], ["O", "8f", 0.0778, 0.1944, 0.8226]], "relaxed_in": "r²SCAN", "starting_structure": "a calculated one from the Materials Project"}, "values": {"host_band_gap_eV": 6.27, "stable_charges": [0, -1, -2], "further_charges_may_be_stable": true, "transition_levels": [{"charges": "0/-1", "above_valence_band_eV": null, "below_conduction_band_eV": null}, {"charges": "-1/-2", "above_valence_band_eV": 2.41, "below_conduction_band_eV": 3.86, "kind": "hole localised at the defect"}], "formation_energy_with_fermi_level_at_valence_band_top_eV": {"0": null, "-1": 5.34, "-2": 7.75}, "formation_energy_with_fermi_level_in_mid_gap_eV": 1.48, "growth_for_these_energies": {"favours_the_defect": "most", "chemical_potentials_from_elements_at_0_K_eV": {"Ba": -5.96}, "in_equilibrium_with": ["O₂ gas at 1000 K and 1 bar", "solid Mg₂SiO₄ from the Materials Project", "solid BaSi₂O₅ from the Materials Project"]}, "opposite_growth": {"chemical_potentials_from_elements_at_0_K_eV": {"Ba": -1.56}, "in_equilibrium_with": ["elemental Si", "solid MgO from the Materials Project", "solid Ba₂SiO₄ from the Materials Project"], "adds_to_formation_energy_eV": 4.39}, "unpaired_electrons": {"-1": 1, "-2": 0}, "capture_of_a_carrier": {"charge_before": -1, "captures": "electron", "zero_phonon_line_eV": 3.86, "relaxation_energy_eV": 1.29, "mean_phonon_energy_meV": 77, "huang_rhys_factor": 16.8, "classical_barrier_to_nonradiative_capture_eV": 1.28, "emission_peak_if_radiative_eV": 2.57, "emission_width_at_300_K_eV": 0.78}}, "ground_state": {"method": "r²SCAN", "program": "our DFT code", "energy_above_hull_meV_per_atom": 0, "magnetic_order": "none"}, "notes_on_the_results": {"notes": ["Aligned by the mean electrostatic potential, HSE06's valence-band top lies 0.81 eV below r²SCAN's, and its conduction-band bottom 0.29 eV above r²SCAN's, whose gap is 5.17 eV with the supercell's settings. Unless it is said below, a deep level stays put while those edges move, so its depth changes by that edge's shift.", "The level (0/−1) isn't given: a further hole may well be held like the one before it, but this method can't show how deeply. At the level (−1/−2) the hole is localised on a single O (one with 2 Ba and 1 Si neighbours). Its energy is taken from the orbital that it empties, in the distorted cell with that orbital filled, since r²SCAN would spread it out, and moves with the valence-band top from r²SCAN to HSE06. It isn't known whether the defect can turn positive.", "At a charge of −2, its 8 nearest O (at first 2.66 to 2.93 Å away) move by up to 0.3 Å outwards and 0.1 Å inwards. At a charge of −1 the defect has the localised hole. 86% of its orbital is on one O, with 7% on another O nearby. The first O's bond to Si, of 1.59 Å, lengthens by 0.09 Å, and its 2 bonds to Ba, of 2.70 Å, lengthen by 0.20 Å.", "At a charge of 0 it or the atoms near it can rearrange, but the best such structure that was found misses being stable by 0.67 eV where it comes nearest: one O atom nearby moves 2.1 Å towards the site, and then has 1 Si at 1.56 Å and 1 Mg at 1.93 Å, while one other O atom moves 2.0 Å, and two O have formed a bond of 1.51 Å.", "At a charge of −1 the defect can capture an electron from the conduction-band bottom, which frees 3.86 eV. The atoms then move, by 3.4 amu^½ Å in mass-weighted distance, and give 1.29 eV to phonons, so the emission peaks at 2.57 eV. Of that relaxation, 0.48 eV is the correction for the cell's size, mostly for the ions' polarisation beyond it. The motion and its forces are only those within the cell. By the forces that set off that motion, the phonons' mean energy is 77 meV, and so the Huang–Rhys factor is 17. That makes the band 0.74 eV wide at half its height in the cold, and 0.78 eV at 300 K. The two states' parabolas cross 1.3 eV up, which is the classical barrier to capture without light. Any error in HSE06's gap passes into these energies. Stiff modes rule the phonons' mean energy, so the Huang–Rhys factor is a lower bound. In our tests in GaN, this method's emission peaks were 0.15 to 0.9 eV too low.", "At a charge of +2 at least one starting structure didn't settle, or rearranged the whole cell, and is left out. At a charge of 0 or above, the vacancy's holes can bond the anions around it in many ways. So further starting structures brought those anions together, or moved one towards the empty site. The most promising new structures, if any, were also relaxed in r²SCAN, and count where it finds them clearly lower. A still lower one isn't ruled out.", "These further numbers aren't settled. A state at a charge of +1 isn't counted, since this method can't put a further, loosely held hole on the same footing as the trapped first one. If it is counted, then by r²SCAN's own states, at +2, +1, 0, −1 and −2, without the trapped one, (+1/0) lies 0.16 eV above the valence-band top, (0/−2) lies 1.00 eV above the valence-band top and the metastable (0/−1) lies 1.17 eV above the valence-band top. A carrier in a wide orbital is counted from its band edge there, and moves with it from r²SCAN to HSE06. The energy of so spread a hole depends on the cell. At its one k-point, the perfect crystal's highest filled level lies 0.11 eV below the valence-band top.", "By this method a hole also traps itself in the perfect crystal, by 0.83 eV, so no more than the rest of its depth binds it to the defect.", "These numbers aren't settled, and are only for information. With the Fermi level at the valence-band top, the formation energy came out at 5.09 eV or less at a charge of 0. A bound isn't a run's energy, but that of the next charge with a weakly bound carrier added.", "O₂ is taken as no richer than at 1000 K and 1 bar, and all else is at 0 K. With the Fermi level less than 2.39 eV below the conduction-band bottom its energy is below zero, so it would form until it had pushed the Fermi level back.", "The size correction reaches 1.7 eV, so the energy at a charge of −2 is less sure. Only the nearest neighbours are listed, so longer bonds may be left out. HSE06 often makes so wide a gap too narrow, by a few tenths of an eV or, in the widest, by over 2 eV, so levels may lie further from one edge or both than is given, and one just inside the true gap may be missed. The edges' error also passes into the formation energies of charged states, and of those with a shallow or localised carrier."]}, "run_times": {"this_property": ["Our DFT code, r²SCAN single point (24 atoms, 24 k-points): 11 s on 4 vCPUs (AMD EPYC).", "Our DFT code, HSE06 single point with band energies (24 atoms, 16 k-points, bands at 1 k-point): 58 s on 16 vCPUs (AMD EPYC).", "Our DFT code, r²SCAN single point with band energies (24 atoms, 54 k-points, bands at 4 k-points): 17 s on 4 vCPUs (AMD EPYC).", "Our DFT code, r²SCAN DFPT Γ-point phonons, permittivity and Born charges with their ground state (24 atoms, 24 k-points, further k-points of its own for the field's response): 50 s on 16 vCPUs (AMD EPYC).", "pydefect, finite-size charge corrections, 43 runs: 1 to 3 s each on 4 vCPUs (AMD EPYC), summing to 91 s.", "Its runs, timed or not, include those on the perfect crystal, and any on an element, but not those behind its hull of competing phases."]}}